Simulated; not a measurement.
{"formula": "Mg2Cr2O7", "space_group": "C2/m", "property": "relaxed structure and formation energy", "method": {"name": "r²SCAN+U (U = 1 eV on Cr)", "program": "dft", "known_error": "On oxides and halides with a U in our tests, it missed measured formation enthalpies by 0.03 eV per atom and volumes by 1% on average. Its competing phases and elements may have used any of our builds. Put on one zero, their energies agreed within 0.13 meV per atom in nine of ten, but about one magnetic run in fifty ended in another state."}, "notes": ["A learned potential took the relaxation's first steps, and DFT finished it. No distortion of lower symmetry was looked for, except any that an order of spins or orbitals brings, so the crystal may be unstable against one.", "The hull is built from a list of measured and predicted phases of these elements, in the same method. Most of those were relaxed by a learned potential and then loosely by DFT, which in a few left the potential's cell as it was.", "The energies of the metals with a U, and of O₂, F₂ and Cl₂, each have a shift that is fitted to measured formation enthalpies.", "A label such as O1 counts that element's sites, in the structure's order.", "The formation energy is relative to hcp Mg, Cr's fitted energy and O₂'s fitted energy.", "r²SCAN+U can choose the wrong magnetic order, or give one to a crystal that really has none."], "caution": "Some of these results are doubtful; see the notes after them.", "values": {"formation_energy_eV_per_atom": -2.264, "energy_above_hull_meV_per_atom": 80, "band_gap_eV": 0.42, "gap_is_direct": false, "least_direct_gap_eV": 0.48, "density_g_per_cm3": 3.41, "volume_Å3_per_atom": 11.72, "magnetic_order": "ferromagnetic", "kind_of_order_is_decided_in_this_method": false, "net_moment_μB_per_formula_unit": 2.0, "dimensions_of_bonding": 3, "is_polar": false, "nearest_neighbours_Å": {"Cr–O": 1.69, "Mg–O": 2.04}, "neighbours": {"Mg": "6 O (2 at 2.04 and 4 at 2.11 Å)", "Cr": "5 O (4 at 1.69 to 1.76 and 1 at 2.16 Å) [CrO₅ trigonal bipyramid]", "O1": "2 Cr at 1.72 Å (180° apart)", "O2": "2 Cr at 1.76 and 2.16 Å and 2 Mg at 2.11 Å", "O3": "1 Cr at 1.69 Å and 2 Mg at 2.04 and 2.11 Å"}, "shortest_distances_of_other_pairs_Å": {"Cr–Cr": 3.03, "Mg–Cr": 3.11, "Mg–Mg": 3.21}, "lowest_mixture_of_other_formulas": [{"formula": "MgCrO4", "space_group": "Cmcm", "share_of_atoms": 0.727, "formation_energy_eV_per_atom": -2.205, "structure_is_from": "the Materials Project"}, {"formula": "MgCr2O4", "space_group": "Fd-3m", "share_of_atoms": 0.212, "formation_energy_eV_per_atom": -2.621, "structure_is_from": "the Materials Project"}, {"formula": "MgO", "space_group": "Fm-3m", "share_of_atoms": 0.061, "formation_energy_eV_per_atom": -3.047, "structure_is_from": "the Materials Project"}], "energy_above_that_mixture_meV_per_atom": 80}, "structure": {"cell": {"a": 6.11, "b": 8.727, "c": 4.923, "beta": 100.75}, "sites": [["Mg", "4g", 0, 0.316, 0], ["Cr", "4i", 0.251, 0, 0.3893], ["O", "2c", 0, 0, 0.5], ["O", "4i", 0.4227, 0, 0.7191], ["O", "8j", 0.2257, 0.1637, 0.2031]], "relaxed_in": "r²SCAN+U (U = 1 eV on Cr)", "before_relaxation": {"source": "a calculated one from the Alexandria database", "space_group": "C2/m", "cell": {"a": 6.162, "b": 8.892, "c": 5.023, "beta": 100.66}, "sites": [["Mg", "4g", 0, 0.3167, 0], ["Cr", "4i", 0.2531, 0, 0.3853], ["O", "2c", 0, 0, 0.5], ["O", "4i", 0.4259, 0, 0.7184], ["O", "8j", 0.2246, 0.1638, 0.1988]]}}, "notes_on_the_results": {"notes": ["Through its 6 O, Mg shares edges with 3 Mg and 2 Cr, and corners with 4 Cr. Through its 5 O, Cr shares edges with 2 Mg and 1 Cr, and corners with 4 Mg and 1 Cr (Cr–O–Cr 180°).", "Another structure of this formula, one built by analogy with a form of Mg₂V₂O₇, in space group P-1, lies 33 meV per atom below the crystal. That structure has a formation energy of −2.297 eV per atom and 11.9 Å³ per atom, and is listed with 22 atoms in its primitive cell. On its own mesh of k-points, that structure's gap is 0.4 eV in r²SCAN+U (a full calculation may find another magnetic order, and a gap that differs by about 1 eV).", "The magnetic order is undecided, since the lowest states are too close to rank with confidence.", "Occupations of the d shells' natural orbitals, out of 1 for each spin, with U = 1 eV on Cr: Cr, majority 0.73, 0.72, 0.44 × 2, 0.39 and minority 0.37 × 2, 0.35, 0.24, 0.23.", "The electrons with a U may settle in several states, and this is the lowest that a search found in this cell.", "The band gap is indirect, from the zone-boundary point k = (0, 1, 0) to Γ. Both edges of the gap belong to the majority spin. The least direct gap within one spin lies at Γ. Here k is in the reciprocal axes of the conventional cell.", "In our tests on oxides of tetravalent or pentavalent Cr, so narrow a gap in r²SCAN with a U was typically a quarter of HSE06's. So it may be several times too narrow, though the only one that we could set against measurement was too wide."]}, "run_times": {"relaxation_and_ground_state": ["The learned potential PET-OMat, first guess at the structure, which DFT may not use (11 atoms): 8 s on 4 vCPUs (AMD EPYC).", "r²SCAN+U single point, 19 runs: from 7 s (11 atoms, 80 k-points, light settings) to 24 s (11 atoms, 80 k-points, spin-polarised) on 4 vCPUs (AMD EPYC), summing to 4.2 min.", "r²SCAN+U single point, 17 runs (spin-polarised): from 7 s (22 atoms, 40 k-points, light settings) to 18 s (44 atoms, 24 k-points, light settings) on 16 vCPUs, summing to 3.1 min.", "r²SCAN+U search for the lowest filling of the orbitals, 2 runs (11 atoms, 3×3×3 k-mesh, spin-polarised, light settings): 8 to 77 s each on 4 vCPUs (AMD EPYC).", "r²SCAN+U relaxation, 2 runs (spin-polarised): 13 s (11 atoms, 144 k-points, 6 steps) and 15 s (22 atoms, 75 k-points, 7 steps) on 16 vCPUs (AMD EPYC).", "r²SCAN+U single point, 2 runs (spin-polarised, light settings): 22 s (11 atoms, 80 k-points) and 33 s (22 atoms, 40 k-points) on 4 vCPUs (AMD EPYC).", "r²SCAN+U single point with band energies, 2 runs (11 atoms, 288 k-points, spin-polarised): 10 s (bands at 19 k-points) and 21 s (bands at 304 k-points) on 16 vCPUs (AMD EPYC).", "Together these used 92 vCPU-minutes."]}}